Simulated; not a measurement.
{"material": "amorphous Sb₄₈Ge₁₆Se₂₉S₇", "family": "selector and phase-change alloys", "design": {"base": "Sb", "second": "Ge", "second_percent": 16, "third": "S", "third_percent": 7, "fourth": "Se", "fourth_percent": 29}, "nominal_atomic_percent": {"Ge": 16.0, "S": 7.0, "Sb": 48.0, "Se": 29.0}, "method": "One cell of this glass, which learned potentials quenched from the melt and DFT then relaxed. One cell's values scatter about the glass's. The melts were cooled under a load, which was chosen to bring six trial glasses near their measured densities. So fast a quench leaves more disorder than a real glass has, and the composition may really crystallise or unmix. VASP then calculated the cells in r²SCAN+rVV10 at one k-point, without spin. A cell counts as relaxed if no force is over 0.15 eV/Å. A learned potential proposes how the ions follow a strain or a field, and directions in which it slides are pinned. That can leave one cell's modulus a fifth too high. The moduli are Voigt's averages, an upper bound. Neighbours are counted within 0.4 Å of the sum of their covalent radii but not across four-membered rings, and their means are over the atoms. The mean bond length averages each kind of bond's median. The formation energy is from the elements' crystals and molecules, whose runs had their own cutoff and k-meshes, with no correction. The electrons' responses are plain r²SCAN's. The spectrum is of independent electrons on a finer mesh, with the empty bands raised by HSE06's shift. Tauc's line is fitted where α is 100,000 to 400,000 per cm. The index is at 1550 nm, from that spectrum alone. The index leaves out the defects' absorption, below the Tauc gap or under 0.25 eV in r²SCAN. A nearly gapless cell's index can be a fifth from the others'.", "check_against_measurements": {"summary": "Against measurements on chalcogenide films and glasses, this method's mean error, and its root-mean-square error in a change, were: density 3% low and 4% (32 cases, and 1 with no value); Young's modulus 14% low and 20% (32 cases); index 7% high and 11% (18 cases); dielectric constant κ 4% high and 24% (8 cases, and 2 with no value); Tauc gap 22% low and 29% (27 cases). Over amorphous materials of all sorts, they were 1% high and 2% for 50 bond lengths, and 1% high and 13% for 53 coordination numbers. Between like materials the Tauc gap did no better than predicting no change. There were too few cases to judge dielectric constant κ. No formation energy or thermal conductivity was compared.", "properties": {"density": {"bar": "met", "least_change_taken_as_resolved": "10%"}, "Young's modulus": {"bar": "missed, with an error in a change of 20%, against a bar of 13% and 44% for predicting no change", "least_change_taken_as_resolved": "22%"}, "refractive index": {"bar": "missed, with an error in a change of 11%, against a bar of 3.5% and 22% for predicting no change", "least_change_taken_as_resolved": "13%"}, "mean bond length": {"bar": "missed, with an error in a change of 2.7% among films, against a bar of 2% and 22% for predicting no change", "least_change_taken_as_resolved": "4%"}, "mean coordination number": {"bar": "missed, with an error in a change of 13% (15% among films), against a bar of 10% and 69% for predicting no change", "least_change_taken_as_resolved": "17%"}}, "failed": {"Tauc gap, between like materials": "an error in a change of 29%, against a bar of 9% and 24% for predicting no change"}}, "atoms_in_the_cell": {"Ge": 16, "S": 7, "Sb": 48, "Se": 29}, "density_g_per_cm3": 5.195, "youngs_modulus_gpa": 24.325, "mean_coordination": 2.88, "mean_bond_length_angstrom": 2.659, "formation_energy_ev_per_atom": -0.044, "bulk_modulus_gpa": 17.639, "shear_modulus_gpa": 9.575, "failures": [], "structure_from_the_learned_potential": {"cubic_cell_side_angstrom": 14.325, "positions_angstrom": {"Ge": [[7.237, 7.464, 7.066], [10.144, 12.779, 12.926], [8.84, 3.523, 11.067], [8.337, 8.813, 3.531], [9.823, 1.816, 4.053], [3.512, 3.589, 7.051], [4.717, 1.262, 3.152], [4.97, 11.437, 12.065], [10.713, 13.809, 1.782], [2.719, 5.362, 5.489], [9.07, 10.525, 6.851], [12.677, 12.548, 11.191], [13.359, 1.209, 3.428], [7.073, 4.393, 12.594], [6.956, 3.735, 7.791], [6.971, 1.271, 8.5]], "S": [[10.12, 13.921, 3.921], [8.462, 7.194, 5.041], [10.274, 5.021, 0.49], [0.968, 2.081, 2.965], [4.443, 9.754, 13.43], [7.134, 9.77, 7.603], [12.035, 14.068, 12.703]], "Sb": [[11.637, 7.683, 5.694], [12.261, 7.99, 13.315], [1.89, 7.466, 13.73], [3.803, 2.857, 11.986], [4.835, 5.688, 3.888], [8.937, 0.98, 10.293], [4.275, 6.191, 0.231], [3.072, 7.359, 7.183], [2.162, 13.617, 6.384], [13.597, 9.122, 10.956], [4.311, 11.784, 6.447], [12.111, 1.973, 10.11], [1.031, 5.332, 10.65], [11.312, 4.189, 11.721], [2.483, 0.24, 12.198], [6.796, 3.846, 5.059], [2.25, 9.861, 5.822], [3.115, 11.095, 0.727], [1.315, 12.734, 9.058], [5.961, 12.38, 8.795], [12.96, 11.601, 6.069], [0.348, 10.216, 7.91], [5.413, 12.129, 3.831], [13.683, 5.874, 2.413], [0.101, 4.875, 5.13], [12.914, 6.01, 9.316], [1.321, 2.057, 5.561], [5.059, 1.691, 5.758], [10.733, 5.916, 2.772], [12.958, 3.563, 7.843], [7.476, 13.911, 6.49], [8.345, 8.27, 13.207], [14.023, 5.651, 13.227], [10.495, 4.457, 6.733], [4.234, 9.619, 2.976], [14.189, 7.17, 6.98], [1.957, 8.07, 10.931], [13.068, 2.841, 13.635], [0.592, 9.589, 0.789], [8.123, 2.566, 2.128], [12.419, 9.82, 3.905], [5.052, 5.983, 11.776], [2.418, 3.508, 0.126], [8.809, 5.227, 8.979], [7.901, 5.81, 0.402], [0.841, 12.116, 4.351], [0.52, 8.339, 3.383], [7.739, 13.943, 12.616]], "Se": [[10.091, 8.342, 1.959], [6.681, 7.959, 11.238], [3.929, 11.004, 9.992], [10.174, 11.744, 0.796], [10.791, 11.127, 11.269], [9.541, 12.669, 7.684], [4.279, 3.325, 2.021], [1.631, 0.849, 0.212], [13.366, 0.821, 5.813], [0.27, 11.368, 11.931], [6.034, 2.354, 13.257], [9.861, 1.322, 0.488], [9.54, 2.004, 6.414], [5.216, 7.757, 5.64], [0.068, 2.279, 11.456], [8.939, 10.902, 4.487], [13.069, 13.469, 9.033], [4.636, 13.442, 13.268], [6.58, 8.971, 1.94], [4.947, 4.751, 8.586], [7.298, 11.548, 11.53], [4.923, 0.38, 9.407], [10.712, 9.016, 7.718], [6.781, 0.396, 2.33], [11.794, 2.997, 3.372], [10.292, 7.343, 11.733], [3.439, 13.616, 2.877], [1.818, 2.575, 8.336], [13.083, 13.799, 1.857]]}}, "structure_relaxed_by_dft": {"cubic_cell_side_angstrom": 14.491, "positions_angstrom": {"Ge": [[7.497, 7.395, 6.961], [10.264, 12.971, 13.012], [8.896, 3.528, 11.173], [8.521, 8.939, 3.473], [9.873, 1.774, 4.166], [3.533, 3.47, 7.076], [4.671, 1.278, 3.168], [5.086, 11.578, 12.206], [10.753, 14.034, 1.758], [2.799, 5.391, 5.617], [9.257, 10.505, 6.941], [12.853, 12.775, 11.329], [13.389, 1.394, 3.207], [7.133, 4.411, 12.694], [6.995, 3.66, 7.873], [7.067, 1.173, 8.564]], "S": [[10.257, 14.066, 3.937], [8.64, 7.24, 4.892], [10.387, 5.188, 0.361], [0.788, 2.35, 2.76], [4.606, 9.9, 13.619], [7.386, 9.638, 7.735], [12.103, 14.315, 12.786]], "Sb": [[11.999, 7.709, 5.769], [12.324, 8.104, 13.439], [1.852, 7.61, 13.889], [3.905, 2.842, 12.138], [4.937, 5.808, 4.03], [8.987, 0.978, 10.418], [4.254, 6.168, 0.075], [3.216, 7.43, 7.37], [2.488, 13.999, 6.988], [13.674, 9.349, 11.177], [4.19, 11.748, 6.567], [12.237, 2.008, 10.121], [1.012, 5.442, 10.839], [11.389, 4.206, 11.766], [2.581, 0.238, 12.358], [6.866, 3.873, 5.138], [2.25, 9.731, 5.912], [3.32, 11.246, 0.786], [1.497, 12.716, 9.452], [6.067, 12.4, 8.72], [13.1, 11.53, 6.487], [0.538, 10.194, 8.151], [5.389, 12.321, 4.047], [13.82, 5.929, 2.177], [0.152, 5.032, 5.195], [13.041, 6.1, 9.524], [1.311, 2.347, 5.321], [5.166, 1.667, 5.772], [10.924, 6.107, 2.6], [13.025, 3.748, 7.914], [7.621, 13.937, 6.568], [8.35, 8.33, 13.325], [14.064, 5.752, 13.576], [10.496, 4.509, 6.84], [4.438, 9.742, 3.028], [14.457, 7.246, 7.262], [1.836, 8.227, 11.105], [13.087, 2.893, 13.702], [0.746, 9.822, 0.835], [8.173, 2.579, 2.249], [12.771, 9.94, 4.103], [5.111, 5.998, 11.808], [2.425, 3.56, 0.035], [8.795, 5.233, 9.068], [7.957, 5.845, 0.337], [0.563, 13.003, 5.029], [0.572, 8.328, 3.317], [7.823, 14.069, 12.72]], "Se": [[10.273, 8.55, 1.849], [6.735, 7.992, 11.318], [3.983, 11.082, 10.192], [10.286, 11.959, 0.737], [10.955, 11.339, 11.351], [9.64, 12.651, 7.848], [4.082, 3.353, 2.139], [1.66, 0.862, 0.157], [13.656, 0.729, 5.577], [0.17, 11.531, 12.286], [6.073, 2.405, 13.505], [9.888, 1.414, 0.539], [9.666, 1.985, 6.542], [5.344, 7.819, 5.745], [14.484, 2.351, 11.583], [9.047, 10.971, 4.601], [13.438, 13.628, 9.201], [4.75, 13.601, 13.405], [6.763, 9.282, 1.898], [4.923, 4.551, 8.703], [7.416, 11.689, 11.635], [5.034, 0.213, 9.487], [10.993, 9.047, 7.772], [6.745, 0.447, 2.294], [11.795, 3.112, 3.54], [10.363, 7.603, 11.808], [3.392, 13.755, 3.052], [1.734, 2.444, 8.217], [13.131, 14.115, 1.703]]}}, "run_times": ["melt and quench on a learned NEP in LAMMPS, and an anneal on PET-MAD-S 1.6, 6 runs (100 atoms): 1,068 to 1,305 s each on 4 vCPUs (AMD EPYC).", "r²SCAN+rVV10 relaxation in VASP, 6 runs (100 atoms): 827 to 1,271 s each on 16 vCPUs (AMD EPYC).", "r²SCAN response to a field in VASP, with no result, 3 runs: 97 to 7,192 s each on 16 vCPUs (AMD EPYC, Intel Xeon).", "r²SCAN+rVV10 elastic constants in VASP, 6 runs (100 atoms): 1,158 to 2,014 s each on 16 vCPUs (AMD EPYC, Intel Xeon).", "HSE06 levels in VASP, 4 runs (100 atoms): 166 to 199 s each on 16 vCPUs (AMD EPYC, Intel Xeon).", "r²SCAN optical spectrum in VASP, 4 runs (100 atoms): 432 to 1,645 s each on 16 vCPUs (AMD EPYC, Intel Xeon).", "r²SCAN response to a field in VASP (100 atoms): 2,673 s on 16 vCPUs (AMD EPYC).", "r²SCAN+rVV10 force constants in VASP (100 atoms): 581 s on 16 vCPUs (Intel Xeon)."]}